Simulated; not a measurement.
{"formula": "RbLaTiO4", "space_group": "P4/nmm", "property": "effective masses", "method": {"name": "r²SCAN without spin–orbit coupling or phonons, as the bare bands' conductivity masses, averaged over each edge's carriers at 300 K", "program": "The DFT code and BoltzTraP2 26.3.1", "known_error": "We have no test on bands as narrow as its holes', whose masses depend strongly on the functional, and whose real carriers often hop as small polarons, while in our tests the electrons' masses of 12 semiconductors were 8% off HSE06's."}, "notes": ["A carrier's mass is the harmonic mean over directions.", "The distance to the next band is the least at one k-point, among the states within 0.1 eV of the edge.", "Values are capped at 50 mₑ. A heavier mass is only rough, and the interpolation's noise can make it far too light.", "Coordinates of k are in the reciprocal axes of the conventional cell.", "The remaining notes are on the crystal's structure and ground state.", "The gap in r²SCAN is typically 20 to 30% too narrow, by our tests."], "values": {"electron_mass_mₑ": 0.91, "electron_masses_by_direction_mₑ": {"in the ab plane": 0.6, "along c": "over 50"}, "electron_density_of_states_mass_mₑ": 2.3, "effective_density_of_conduction_states_at_300_K_per_cm3": 9e+19, "conduction_bottom_at": "Γ", "distance_to_the_next_conduction_band_eV": 0.0, "hole_mass_mₑ": 8.1, "hole_masses_by_direction_mₑ": {"in the ab plane": 6.2, "along c": 21}, "hole_density_of_states_mass_mₑ": 16, "effective_density_of_valence_states_at_300_K_per_cm3": 1.7e+21, "valence_top_at": "near k = (0.23, 0, 0)", "distance_to_the_next_valence_band_eV": 0.11}, "structure": {"origin_choice": 2, "cell": {"a": 3.877, "c": 13.817}, "sites": [["Rb", "2c", 0.25, 0.25, 0.0942], ["La", "2c", 0.25, 0.25, 0.3978], ["Ti", "2c", 0.25, 0.25, 0.748], ["O", "2c", 0.25, 0.25, 0.5673], ["O", "2c", 0.25, 0.25, 0.8739], ["O", "4f", 0.75, 0.25, 0.2801]], "relaxed_in": "r²SCAN", "starting_structure": "a calculated one, made by putting other elements into a structure from the Materials Project or the Crystallography Open Database and relaxing it with the learned potential PET-OMat"}, "ground_state": {"method": "r²SCAN", "program": "dft", "energy_above_hull_meV_per_atom": 0, "magnetic_order": "none"}, "notes_on_the_results": {"notes": ["Electrons, whose edge lies at Γ: 0.60 mₑ in the ab plane and 62000 along c, with a harmonic mean of 0.91. Their density-of-states mass, with all bands and valleys, is 2.34 mₑ. Two bands meet at the edge, to within 5 meV."]}, "run_times": {"this_property": ["r²SCAN single point with band energies, 2 runs (14 atoms, 50 k-points): 10 s (bands at 2 k-points) and 20 s (bands at 40 k-points) on 4 vCPUs (Intel Xeon).", "r²SCAN single point with band energies, 4 runs (14 atoms, 50 k-points): from 10 s (bands at 195 k-points) to 21 s (bands at 142 k-points) on 16 vCPUs, summing to 65 s.", "BoltzTraP2, band interpolation and Boltzmann transport (14 atoms, 8 bands, 337 irreducible k-points): 5 s on 4 vCPUs (AMD EPYC).", "Together these used 20 vCPU-minutes."]}}